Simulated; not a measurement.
{"formula": "TeO2", "space_group": "P2_12_12_1", "property": "infrared spectrum", "method": {"name": "r²SCAN, from the harmonic vibrations at Γ and the Born charges", "program": "dft", "known_error": "In our tests of r²SCAN on 200 measured infrared and Raman lines of 41 crystals, half of the frequencies were within 1.6% and nine in ten within 7%, soft ones worst, but no intensity was compared with a measurement."}, "notes": ["By symmetry, the optical modes are 9A, seen in Raman spectra alone; and 8B1 + 8B2 + 8B3, seen in both Raman and infrared spectra.", "The lines are at their harmonic, transverse frequencies. Stability away from Γ wasn't calculated. Only some are described one by one, mostly the strongest. Intensities are areas, averaged over directions and for a mole of the formula as it's written. A relative one has the largest as 100, and is null where symmetry forbids the line. Brackets give the direction of the field that is absorbed. Only the main shares of the kinetic energy are given. A line with no motion named may still stretch bonds.", "The values leave out spin–orbit coupling.", "The remaining notes are on the crystal's structure and ground state.", "The gap in r²SCAN is typically 20 to 30% too narrow, by our tests.", "With spin–orbit coupling a gap in r²SCAN is usually too narrow, so it needn't be nearer the real one than the gap without."], "caution": "Some of these results are doubtful; see the notes after them.", "values": {"infrared_active_lines": 24, "strongest_line_cm-1": 615, "its_intensity_km_per_mol": 491, "total_intensity_km_per_mol": 3106, "highest_polar_longitudinal_frequency_cm-1": 818, "lines": [{"frequency_cm-1": 54, "symmetry": "A", "relative_intensity": null, "raman_active": true, "kinetic_energy": "Te 83%, O 17%"}, {"frequency_cm-1": 297, "symmetry": "B1 (∥ c)", "relative_intensity": 50, "raman_active": true, "kinetic_energy": "O 86%"}, {"frequency_cm-1": 307, "symmetry": "B2 (∥ b)", "relative_intensity": 37, "raman_active": true, "kinetic_energy": "O 85%"}, {"frequency_cm-1": 415, "symmetry": "B1 (∥ c)", "relative_intensity": 94, "raman_active": true, "kinetic_energy": "O 92%", "motion": "stretches Te–O"}, {"frequency_cm-1": 425, "symmetry": "B3 (∥ a)", "relative_intensity": 38, "raman_active": true, "kinetic_energy": "O 85%, Te 15%"}, {"frequency_cm-1": 489, "symmetry": "B2 (∥ b)", "relative_intensity": 46, "raman_active": true, "kinetic_energy": "O 94%"}, {"frequency_cm-1": 615, "symmetry": "B3 (∥ a)", "relative_intensity": 100, "raman_active": true, "kinetic_energy": "O 95%", "motion": "stretches Te–O"}, {"frequency_cm-1": 652, "symmetry": "B1 (∥ c)", "relative_intensity": 92, "raman_active": true, "kinetic_energy": "O 92%", "motion": "stretches Te–O"}, {"frequency_cm-1": 685, "symmetry": "B2 (∥ b)", "relative_intensity": 53, "raman_active": true, "kinetic_energy": "O 90%", "motion": "stretches Te–O"}, {"frequency_cm-1": 812, "symmetry": "B3 (∥ a)", "relative_intensity": 0, "raman_active": true, "kinetic_energy": "O 91%", "motion": "stretches Te–O"}], "all_absorbing_lines_cm-1": [82, 87, 132, 148, 151, 165, 187, 212, 213, 288, 297, 307, 311, 313, 361, 415, 425, 489, 615, 652, 685, 740, 786, 812], "their_relative_intensities": [12, 1, 4, 0, 0, 3, 23, 9, 2, 2, 50, 37, 16, 14, 10, 94, 38, 46, 100, 92, 53, 13, 12, 1]}, "structure": {"cell": {"a": 4.433, "b": 4.884, "c": 8.785}, "sites": [["Te", "4a", 0.1186, 0.0322, 0.3975], ["O", "4a", 0.1709, 0.2465, 0.2246], ["O", "4a", 0.2253, 0.3572, 0.5397]], "relaxed_in": "r²SCAN", "starting_structure": "a measured one from the Crystallography Open Database"}, "ground_state": {"method": "r²SCAN", "program": "dft", "energy_above_hull_meV_per_atom": 0, "magnetic_order": "none"}, "notes_on_the_results": {"notes": ["The second strongest line, at 415 cm⁻¹, is 94% as strong as the strongest, so a small error could make them change places.", "The Born charges, as means over directions and each element's atoms, are 4.48 for Te and −2.24 for O."]}, "run_times": {"this_property": ["r²SCAN DFPT Γ-point phonons, permittivity and Born charges with their ground state (12 atoms, 48 k-points, 192-point k-mesh for the field's response in a reduced basis): 3.4 min on 16 vCPUs (Intel Xeon)."]}}